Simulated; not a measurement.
{"formula": "CuS2Cl", "space_group": "P2_1/c", "property": "Bader charges", "method": {"name": "r²SCAN+rVV10, with Bader's analysis of the density", "program": "our DFT code", "known_error": "In our tests on over 100 crystals, our DFT code's and VASP's mean charges of an element differed by 0.01 e in the median, and by about 0.3 e at most, in perchlorates, where our DFT code's match a calculation with all the electrons."}, "notes": ["A Bader charge is not an oxidation state: in a salt it's usually smaller, and in an alloy it also counts how the atoms share the space.", "Our own script averages the atoms' charges, and gives any maximum of the density on a bond between two like atoms of a non-metal or metalloid to those atoms.", "The remaining notes are on the crystal's structure and ground state.", "r²SCAN+rVV10 puts Cu's and Ag's filled d levels too high, so such a compound's gap is typically 0.6 to 1.1 eV too narrow, and can close."], "structure": {"cell": {"a": 7.382, "b": 4.701, "c": 11.315, "beta": 119.38}, "sites": [["Cu", "4e", 0.1837, 0.2062, 0.2468], ["S", "4e", 0.309, -0.0208, 0.6594], ["S", "4e", 0.4374, 0.6125, 0.8356], ["Cl", "4e", 0.1091, 0.0435, 0.89]], "relaxed_in": "r²SCAN+rVV10", "starting_structure": "a calculated one from the Open Quantum Materials Database"}, "values": {"mean_charges_e": {"Cu": 0.68, "S": -0.03, "Cl": -0.62}, "mean_basin_volumes_Å3": {"Cu": 13.4, "S": 22.1, "Cl": 27.9}}, "ground_state": {"method": "r²SCAN+rVV10", "program": "our DFT code", "energy_above_hull_meV_per_atom": 0, "magnetic_order": "none"}, "run_times": {"this_property": ["Our DFT code, r²SCAN+rVV10 single point with Bader charges (16 atoms, 120 k-points): 20 s on 16 vCPUs (Intel Xeon)."]}}